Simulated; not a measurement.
{"property": "XPS core-level shifts at a defect", "host": "α-Al₂O₃", "formula": "Al2O3", "space_group": "R-3c", "defect": "Ga on a site of Al next to Zr on a site of Al", "symbol": "Ga_Al–Zr_Al(+1)", "charge": 1, "series": ["Core-level shifts of Zr in α-Al₂O₃", "Core-level shifts of Ga in α-Al₂O₃", "Core-level shifts of the host's atoms around a guest on a site of Al next to Zr on a site of Al in α-Al₂O₃"], "method": "Every value is calculated by DFT, and not measured, in the plane-wave PAW program VASP 6.6.1. The cell has 190 sites, on a lattice from r²SCAN in our DFT code, with one mean-value k-point, a cutoff of 410 eV, a finer grid for the density than usual and the PAW files Al_GW, Ga_d_GW, O and Zr_sv. The start is the lowest state of this charge in an earlier search of many sites, shapes and spins, in r²SCAN and HSE06. Its relaxation is in the meta-GGA r²SCAN, as a closed shell. That state's bonds, charges and core levels are used to choose at most three atoms, within 5.5 Å of the defect. On that structure, r²SCAN, the screened hybrid HSE06 and the GGA PBEsol give each one's binding energy as the difference of two total energies (ΔSCF), without and with a whole core hole. Its electron leaves the cell, the valence electrons relax, and the atoms and the other core electrons are held. The hole has no spin, and there is no spin–orbit coupling. Such an energy holds a constant of the PAW file, so only its shift is given, from a reference in the same supercell. Our own code aligns each cell with the perfect one by its far atoms' core levels, and takes out the potential of a charged defect's images, as Kumagai and Oba's point charges (Phys. Rev. B 89, 195205) in the crystal's calculated static permittivity. Bader charges are from critic2, with the smooth valence density summed in the whole density's basins, so they can differ from all-electron ones. The warm-ups start from neutral atoms' density, which in a charged cell draws a harmless warning from VASP's mixer (BRMIX).", "definitions": "A positive shift is to a higher binding energy. It's that between two peaks of one sample, with one Fermi level, in the limit of few defects. A defect that moves the Fermi level also moves all the peaks together, which isn't counted. A charged defect's own potential is counted, with no screening by free carriers or by a nearby defect of the other sign. The initial-state part is from the Kohn–Sham core level in the ground state, and the screening part is the rest, which is negative where the electrons screen the hole better than at the reference. The final state is the one that an SCF with a closed shell reached, and there are no satellites, widths or intensities. Few atoms lie beside a dilute defect, so a shift doesn't show that its peak could be seen. A small v is a vacancy.", "lab_check": "This method missed its lab check, whose mark was a mean miss of 25%. On 36 shifts of a host's atom with one or two known bonds changed, r²SCAN's mean miss was 0.63 eV, or 56% of the measured shifts' mean size (59% in HSE06 and 52% in PBEsol). Of the 34 that were measured at 0.3 eV or more, it gave 33 the right sign and 1 almost no shift, but it gave the smaller shift of Si–H in silicon the wrong sign. All are lines of O, C, Si, Ge or As, so no metal's line was checked, and none was measured at a lone defect in a bulk crystal. They are of the same bond at a surface, at an interface or in a film, where its strain, screening and charge differ. Our shift was too large in 13 of the 14 where our defect was charged (mostly O–H), and too small in 15 of the 22 where it was neutral. On 6 shifts between two forms of a guest, mostly in heavily doped or implanted samples, r²SCAN's mean miss was 2.55 eV (89%), with every sign right. Most of that miss is from two shifts in SiO₂ between forms of opposite charge, which it made about 2.5 times too large.", "known_error": "In our tests in r²SCAN, a cell about twice as large moved 35 shifts at 16 charged defects by a mean 0.02 eV (1.5% of their mean size) and at most 0.08, and 12 shifts at 6 neutral ones by a mean 0.04 eV (6%) and at most 0.15, at a deep defect in silicon. A cutoff of 600 eV with harder PAW files for the light elements moved 20 shifts by a mean 0.01 eV (0.7%). Like atoms' core levels in the perfect cells differ by up to 0.04 eV, and mostly by under 0.01, so a shift of under 0.1 eV means little. Searching 61 defects again, with three times the random moves, found a lower state at 7 of their 183 stable charges (4%).", "lines": [{"line": "Zr 3d", "atom": "Zr1", "which": "the defect's own Zr", "neighbours_in_r²SCAN": "6 O at 1.99 to 2.14 Å", "Bader_charge_in_r²SCAN_e": 2.65, "against": "the line of Zr_Al(+1) in the same crystal", "shift_eV": {"r²SCAN": -0.04, "HSE06": -0.03, "PBEsol": -0.04}, "agreement_between_methods": "The three methods agree that it's within 0.1 eV of zero. They span 0.01 eV.", "parts_in_r²SCAN_eV": {"initial_state": -0.04, "screening": 0.0}, "alignment_and_images_included_in_r²SCAN_eV": 0.0, "reference_sites_in_r²SCAN": [{"neighbours": "6 O at 1.98 to 2.15 Å", "Bader_charge_e": 2.64}]}, {"line": "Ga 2p", "atom": "Ga2", "which": "the defect's own Ga", "neighbours_in_r²SCAN": "6 O at 1.88 to 2.10 Å", "Bader_charge_in_r²SCAN_e": 1.97, "against": "the line of Ga_Al(0) in the same crystal", "shift_eV": {"r²SCAN": 0.53, "HSE06": 0.53, "PBEsol": 0.51}, "agreement_between_methods": "The three methods agree on the sign. They span 0.02 eV, or 4% of their mean size.", "parts_in_r²SCAN_eV": {"initial_state": 0.58, "screening": -0.05}, "alignment_and_images_included_in_r²SCAN_eV": 0.43, "reference_sites_in_r²SCAN": [{"neighbours": "6 O at 1.90 to 2.05 Å", "Bader_charge_e": 1.98}]}, {"line": "O 1s", "atom": "O9", "which": "the O whose bonds the defect changes most, or one of several such, which is on or near a site of its own, 2.1 Å from the nearest part of the defect", "neighbours_in_r²SCAN": "2 Al at 1.87 to 1.88 Å, 1 Ga at 2.10 Å and 1 Zr at 2.14 Å", "Bader_charge_in_r²SCAN_e": -1.53, "against": "the line of O in the perfect crystal", "shift_eV": {"r²SCAN": 0.26, "HSE06": 0.31, "PBEsol": 0.25}, "agreement_between_methods": "The three methods agree on the sign. They span 0.06 eV, or 22% of their mean size.", "parts_in_r²SCAN_eV": {"initial_state": 0.68, "screening": -0.42}, "alignment_and_images_included_in_r²SCAN_eV": 0.44, "reference_sites_in_r²SCAN": [{"neighbours": "4 Al at 1.86 to 1.97 Å", "Bader_charge_e": -1.68}]}], "structure_in_r²SCAN": {"shape": "One Zr lies on a 6-fold site of Al, with 6 O at 1.99 to 2.14 Å. One Ga lies on a 6-fold site of Al, with 6 O at 1.88 to 2.10 Å. Those two atoms are 2.90 Å apart.", "largest_force_eV_per_Å": 0.03, "nearest_and_most_shifted_atoms": {"columns": "atom, x, y and z (Å from the defect's middle), Bader charge (e), and initial-state shift (eV; Al 2p, Ga 2p, O 1s and Zr 3d) from its own site in the perfect crystal, or for one of the defect's own atoms from its reference", "rows": ["Zr1 0.000 0.000 1.451 +2.65 -0.04", "Ga2 0.000 0.000 -1.451 +1.97 +0.58", "O3 -0.963 1.434 -2.194 -1.56 +0.64", "O4 1.724 0.116 -2.194 -1.56 +0.64", "O5 -0.761 -1.551 -2.194 -1.56 +0.64", "O6 -0.829 1.642 2.197 -1.55 +0.86", "O7 -1.007 -1.540 2.197 -1.55 +0.86", "O8 1.837 -0.103 2.197 -1.55 +0.86", "O9 -1.546 -0.030 -0.026 -1.53 +0.68", "O10 0.748 1.354 -0.025 -1.53 +0.68", "O11 0.799 -1.324 -0.026 -1.53 +0.68", "Al12 2.413 1.394 -0.864 +2.52 +0.36", "Al13 -2.413 1.393 -0.864 +2.52 +0.36", "Al14 0.001 -2.786 -0.864 +2.52 +0.37", "Al15 -2.470 -1.431 0.816 +2.52 +0.47", "Al16 -0.004 2.855 0.816 +2.52 +0.47"]}, "references": {"Ga_Al(0)": "One Ga lies on a 6-fold site of Al, with 6 O at 1.90 to 2.05 Å.", "Zr_Al(+1)": "One Zr lies on a 6-fold site of Al, with 6 O at 1.98 to 2.15 Å."}, "primitive_cell_Å": ["-4.7596 0.0000 0.0000", "2.3798 -4.1219 0.0000", "-2.3798 1.3740 4.3321"], "supercell_matrix": [[-2, -3, -1], [0, 2, -1], [3, 0, -1]], "nearest_image_Å": 12.7}, "run_times": ["r²SCAN relaxation in VASP, with core levels and a triplet's single point, 3 runs (190 atoms): 518 to 820 s each on 16 vCPUs (Intel Xeon).", "r²SCAN relaxation of the perfect cell in VASP, with core levels (190 atoms): 185 s on 16 vCPUs (Intel Xeon).", "r²SCAN single point in VASP, and its Bader charges in critic2, 4 runs (190 atoms): 283 to 488 s each on 16 vCPUs (AMD EPYC).", "r²SCAN single points without a core hole and with each, in VASP, from a semilocal warm-up, 4 runs (190 atoms): 357 to 1,118 s each on 16 vCPUs (AMD EPYC, Intel Xeon).", "HSE06 single point without a core hole, in VASP, from a semilocal warm-up, 4 runs (190 atoms): 898 to 1,380 s each on 16 vCPUs (AMD EPYC).", "HSE06 single point with a core hole, in VASP, from a semilocal warm-up, 6 runs (190 atoms): 961 to 1,299 s each on 16 vCPUs (AMD EPYC, Intel Xeon).", "PBEsol single points without a core hole and with each, in VASP, from a semilocal warm-up, 4 runs (190 atoms): 316 to 467 s each on 16 vCPUs (AMD EPYC, Intel Xeon).", "PBEsol single point without a core hole, in VASP, from a semilocal warm-up (190 atoms): 137 s on 16 vCPUs (AMD EPYC)."]}